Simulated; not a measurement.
{"formula": "Li6Ag5Zn", "space_group": "C2/m", "property": "orbital make-up of the electronic states", "method": {"name": "r²SCAN, with Löwdin's projections of the states", "program": "our DFT code", "known_error": "In our tests on 61 crystals, our DFT code and VASP agreed within 0.05 eV on a centre and 1 point on a share nine times in ten, but another choice of orbitals often changes a share by 10 to 60% of itself, and typically moves a centre by 0.1 eV, or by 0.3 for an early metal's d and 0.7 for a metal's p."}, "notes": ["Our DFT code projects the states on free atoms' orbitals, made orthogonal by Löwdin's method, and our own script averages over energy, so counts and shares are approximate.", "A shell's centre is the mean energy of the middle 80% of its filled states, over all its element's atoms, and its marks are the means around their 10% and 90% points. Its count includes its share of the bonds, so a formally empty shell has one too.", "In our tests against measurement (in arXiv:1505.05245 and arXiv:2007.11150), r²SCAN put the d states of Zn and Cd 1.6 to 3.2 eV too high.", "Energies are from the Fermi level, and states are counted down to −12 eV, or −17 for Zn 3d. A shell may have gaps between its marks, so its centre is a mean and needn't be a level. Weight in a distant band can pull a mark far out, and the centre too.", "Densities of states are of both spins, and are converged to about 5%, except beside narrow peaks and in dips. Those at the Fermi level are averaged over about 0.1 eV, so beside a steep edge they take in its tail."], "caution": "Some of these results are doubtful; see the notes after them.", "values": {"filled_shells": {"Ag 4d": {"electrons_per_atom": 9.9, "centre_eV": -4.94, "lower_mark_eV": -5.6, "upper_mark_eV": -4.2}, "Zn 3d": {"electrons_per_atom": 10.0, "centre_eV": -7.39, "lower_mark_eV": -7.4, "upper_mark_eV": -7.3}}, "states_at_the_fermi_level_per_eV_per_atom": 0.29, "mean_states_per_eV_per_atom_in_ranges_from_the_fermi_level": {"−1.5 to 0 eV": 0.24, "−0.3 to 0 eV": 0.27, "0 to 0.3 eV": 0.29, "0 to 1.5 eV": 0.29}, "shares_at_the_fermi_level_percent": {"Ag 4d": 4, "the rest": 96}, "states_at_the_fermi_level_per_eV_per_atom_of_its_element": {"Ag 4d": 0.028, "Zn 3d": 0.004}}, "structure": {"cell": {"a": 13.755, "b": 6.037, "c": 4.544, "beta": 101.57}, "sites": [["Li", "4g", 0, 0.2496, 0], ["Li", "8j", 0.1664, 0.2497, 0.6836], ["Ag", "2c", 0, 0, 0.5], ["Ag", "4i", 0.1679, 0, 0.1832], ["Ag", "4i", 0.3353, 0, 0.8142], ["Zn", "2d", 0, 0.5, 0.5]], "relaxed_in": "r²SCAN", "starting_structure": "a calculated one from the Alexandria database"}, "ground_state": {"method": "r²SCAN", "program": "our DFT code", "energy_above_hull_meV_per_atom": 23, "magnetic_order": "none"}, "notes_on_the_results": {"notes": ["Within 1.5 eV of the Fermi level the density of states, per eV and atom and averaged over about 0.1 eV, is highest (0.30) at +0.70 eV. Within 1.5 eV of the Fermi level it is lowest (0.21) at the lower end of that range.", "The rest of the states lies in shells that aren't named, such as most elements' outer s, or in no orbital, as between the atoms. At the Fermi level it is so large that the named shells are a poor description. Most metals' empty p shells aren't projected on, so their neighbours' counts and shares take in part of that weight."]}, "run_times": {"this_property": ["Our DFT code, r²SCAN single point with density of states (12 atoms, 392 k-points, 2,160-point k-mesh for the density of states): 61 s on 16 vCPUs (Intel Xeon)."]}}